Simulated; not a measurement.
{"formula": "ZrO2", "space_group": "P4_2/nmc", "property": "the electronic and static permittivities, Born charges and optical vibrations at Γ", "method": {"name": "the dielectric response, starting from the crystal as relaxed in PBE0", "program": "our DFT code", "run_in": "PBE0", "as_run": ["Our DFT code calculated the response to a field and the vibrations at Γ by perturbation theory in PBE0, for the relaxed crystal."], "by_quantity": ["birefringence: PBE0, of the electrons alone, at long wavelengths; in size", "refractive index: PBE0, of the electrons alone, at long wavelengths"], "in_general": "Perturbation theory gives the electronic permittivity and, except in most magnets, the Born charges. Where it can't take the ground state's functional, another stands in. Harmonic vibrations give the ions' part. Against measurements, r²SCAN's electronic permittivity was typically 5% off (HSE06's 2%), at worst 31% high or 66% low, and the top frequency 3%. Across 120 crystals, r²SCAN's static permittivity was typically 4% off below 20, and 21% above. Our DFT code gives the electrons' response and force constants. A repeat uses VASP. Our own scripts take slopes where runs give only forces or Berry phases, impose symmetry and sum rules, find the modes, and apply Gonze and Lee's formulas."}, "notes": ["Our DFT code calculated the response to a field and the vibrations at Γ by perturbation theory in PBE0, for the relaxed crystal."], "values": {"electronic_permittivity": 4.71, "static_permittivity": 52.2, "refractive_index": 2.171, "birefringence": 0.108, "lowest_optical_vibration_at_Γ_in_cm⁻¹": 106, "highest_vibration_at_Γ_without_the_longitudinal_shift_in_cm⁻¹": 660, "highest_vibration_at_Γ_with_the_longitudinal_shift_in_cm⁻¹": 759}, "structure": {"origin_choice": 2, "cell": {"a": 3.59, "c": 5.203}, "sites": [["Zr", "2a", 0.75, 0.25, 0.75], ["O", "4d", 0.25, 0.25, 0.0524]], "relaxed_in": "PBE0", "starting_structure": "a calculated one from the Materials Project"}, "notes_on_the_results": {"notes": ["Electronic permittivity ε∞, with the ions held: 4.87 in the plane of a and b and 4.40 along c, with a mean of 4.71. Well below the gap and above the vibrations, the mean gives a refractive index of 2.171, and the birefringence is 0.108, with the lower index for a field along c.", "Born charges in e, as means over directions: Zr +5.38, O −2.69 (principal values −3.57, −2.44 and −2.06).", "Static permittivity, with the ions free and the cell held: 69.3 in the plane of a and b and 18.1 along c, with a mean of 52.2. Of the 47.5 that the ions add to the mean, 38.1 comes from the vibration at 106 cm⁻¹ (kinetic energy 86% O and 14% Zr), 4.87 from that at 441 cm⁻¹ (88% O and 12% Zr) and 4.55 from that at 329 cm⁻¹ (74% O and 26% Zr). The polar vibrations' mean frequency, weighted by what each adds and taken over inverse squares, is 117 cm⁻¹.", "Optical vibrations at Γ, without the longitudinal shift, in cm⁻¹: 106* (×2), 137 (×2), 294, 306, 329*, 441* (×2), 447 (×2), 605, 650 (×2), 660. Those marked * are infrared-active. The lowest one's kinetic energy is 86% O and 14% Zr, and the highest one's 100% O. With the field that a long polar wave brings, the highest frequency in any direction is 759 cm⁻¹, and that vibration's kinetic energy is 78% O and 22% Zr."]}, "run_times": {"this_calculation": ["Our DFT code, PBE0 DFPT Γ-point phonons with their ground state (6 atoms, 245 k-points): 2.4 min on 16 vCPUs (AMD EPYC).", "Our DFT code, PBE0 single point (6 atoms, 36 k-points): 6 s on 16 vCPUs (AMD EPYC).", "Our DFT code, PBE0 DFPT permittivity and Born charges with their ground state, 2 runs (6 atoms): 23 s (36 k-points) and 2.4 min (245 k-points) on 16 vCPUs (AMD EPYC).", "Together these used 85 vCPU-minutes."]}}